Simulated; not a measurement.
{"formula": "LiCoGe", "space_group": "P4/nmm", "property": "orbital make-up of the electronic states", "method": {"name": "r²SCAN, with Löwdin's projections of the states", "program": "our DFT code", "known_error": "In our tests on 61 crystals, our DFT code and VASP agreed within 0.05 eV on a centre and 1 point on a share nine times in ten, but another choice of orbitals often changes a share by 10 to 60% of itself, and typically moves a centre by 0.1 eV, or by 0.3 for an early metal's d and 0.7 for a metal's p."}, "notes": ["Our DFT code projects the states on free atoms' orbitals, made orthogonal by Löwdin's method, and our own script averages over energy, so counts and shares are approximate.", "A shell's centre is the mean energy of the middle 80% of its filled states, over all its element's atoms, and its marks are the means around their 10% and 90% points. Its count includes its share of the bonds, so a formally empty shell has one too.", "Energies are from the Fermi level, and states are counted down to −12 eV, or −17 for Ge 4s and Ge 4p. A shell may have gaps between its marks, so its centre is a mean and needn't be a level. Weight in a distant band can pull a mark far out, and the centre too.", "Densities of states are of both spins, and are converged to about 5%, except beside narrow peaks and in dips. Those at the Fermi level are averaged over about 0.1 eV, so beside a steep edge they take in its tail.", "The rest of the states lies in shells that aren't named, such as most elements' outer s, or in no orbital, as between the atoms. Most metals' empty p shells aren't projected on, so their neighbours' counts and shares take in part of that weight."], "structure": {"origin_choice": 2, "cell": {"a": 3.783, "c": 6.124}, "sites": [["Li", "2c", 0.25, 0.25, 0.3303], ["Co", "2a", 0.75, 0.25, 0], ["Ge", "2c", 0.25, 0.25, 0.7854]], "relaxed_in": "r²SCAN", "starting_structure": "a calculated one from the Alexandria database"}, "values": {"filled_shells": {"Co 3d": {"electrons_per_atom": 8.0, "centre_eV": -1.52, "lower_mark_eV": -3.3, "upper_mark_eV": -0.5}, "Ge 4s": {"electrons_per_atom": 1.5, "centre_eV": -8.66, "lower_mark_eV": -10.1, "upper_mark_eV": -4.4}, "Ge 4p": {"electrons_per_atom": 3.2, "centre_eV": -2.86, "lower_mark_eV": -4.4, "upper_mark_eV": -0.9}}, "states_at_the_fermi_level_per_eV_per_atom": 0.28, "mean_states_per_eV_per_atom_in_ranges_from_the_fermi_level": {"−1.5 to 0 eV": 1.07, "−0.3 to 0 eV": 0.37, "0 to 0.3 eV": 0.22, "0 to 1.5 eV": 0.41}, "shares_at_the_fermi_level_percent": {"Co 3d": 59, "Ge 4p": 32, "Ge 4s": 3, "the rest": 6}, "states_at_the_fermi_level_per_eV_per_atom_of_its_element": {"Co 3d": 0.49, "Ge 4s": 0.025, "Ge 4p": 0.27}}, "ground_state": {"method": "r²SCAN", "program": "our DFT code", "energy_above_hull_meV_per_atom": 0, "magnetic_order": "none"}, "notes_on_the_results": {"notes": ["Within 1.5 eV of the Fermi level the density of states, per eV and atom and averaged over about 0.1 eV, is highest (2.14) at −0.60 eV. It stays above half of that from −1.08 to −0.43 eV. Within 1.5 eV of the Fermi level it is lowest (0.15) at +0.45 eV."]}, "run_times": {"this_property": ["Our DFT code, r²SCAN single point with density of states (6 atoms, 486 k-points, 3,179-point k-mesh for the density of states): 34 s on 4 vCPUs (Intel Xeon)."]}}